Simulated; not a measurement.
{"formula": "Zr2Fe2Ir2GaAl", "space_group": "P-4m2", "property": "altermagnetism and spin splitting", "method": {"name": "r²SCAN", "program": "The DFT code and BoltzTraP2 26.3.1", "known_error": "Its classing of a given order agreed with a second analysis for all 137 antiferromagnets in our tests, and r²SCAN overstated the largest splitting by 40% in the one metal that we set against photoemission (Yang et al., arXiv:2405.12575)."}, "notes": ["The remaining notes are on the crystal's structure and ground state.", "r²SCAN puts the magnetic metals Cr, Fe and Co too low in energy beside many of their compounds, so one that has been made can seem unstable, most of all where that element is among its competing phases.", "r²SCAN can give a metal moments that are too large, or that the real one lacks, and can choose the wrong order."], "structure": {"cell": {"a": 4.458, "c": 6.21}, "sites": [["Zr", "1a", 0, 0, 0], ["Zr", "1c", 0.5, 0.5, 0.5], ["Fe", "2g", 0, 0.5, 0.2518], ["Ir", "2g", 0, 0.5, 0.7421], ["Ga", "1b", 0.5, 0.5, 0], ["Al", "1d", 0, 0, 0.5]], "relaxed_in": "r²SCAN", "starting_structure": "a calculated one from the Open Quantum Materials Database"}, "values": {"is_altermagnet": true, "largest_spin_moment_within_a_sphere_μB": 2.56, "wave_type": "d", "mean_splitting_in_the_top_1_eV_of_filled_states_eV": 0.107, "mean_splitting_in_the_bottom_1_eV_of_empty_states_eV": 0.14, "largest_splitting_in_those_filled_states_eV": 0.99, "largest_spin_polarisation_of_a_current_percent": 15, "is_clearly_below_other_sorts_of_order": null, "best_other_order_less_best_altermagnet_meV_per_magnetic_atom": 51}, "ground_state": {"method": "r²SCAN", "program": "dft", "energy_above_hull_meV_per_atom": 146, "magnetic_order": "antiferromagnetic"}, "notes_on_the_results": {"notes": ["In the calculated order, spins are opposed in all of the Fe–Fe pairs at 4.41 Å and in all at 4.44 Å. The real crystal's pattern can be another.", "It is an altermagnet, of d-wave type. No translation or inversion takes one spin's atoms to the other's, but a fourfold rotoinversion does. So the two spins' bands are split, with a sign that changes across two surfaces through Γ. Of the orders that were searched, the best that isn't an altermagnet lies 55 meV per Fe higher. That compares the best order of each sort on the structure and k-points of the search's rougher runs, and so leaves out what each gains by relaxing. The two oppose about the same shares of the near pairs of spins, so a list of orders by those shares may show them as one. An order that alternates from cell to cell is no altermagnet. For each of the 5 distinct ways to double the cell, the one that is most like this order was also run, with no atom moved from this order's own relaxed structure. The lowest of those, which alternates across the (110) planes, lies 51 meV per Fe higher. The energy that is given for the best other order counts the lowest of the doubled cells too.", "The splittings leave out spin–orbit coupling, and are between each band and the same band of the other spin at its k-point. A mean splitting is over a mesh of 1,009 k-points that is skewed to keep off the planes where symmetry allows no splitting. The largest splitting found in the top 1 eV of the filled states is 0.99 eV, between −0.33 and +0.66 eV from the Fermi level, at a point near k = (0.27, 0, 0). Bands are paired in order of energy, which understates a splitting where they cross. By BoltzTraP2, at 300 K and with one relaxation time for both spins, a current is polarised by up to 15%, one way along [0 1 0] and the other way along [1 0 0]. Here k is in the reciprocal axes of the conventional cell."]}, "run_times": {"this_property": ["r²SCAN single point with band energies (8 atoms, 720 k-points, bands at 504 k-points, spin-polarised): 36 s on 16 vCPUs (AMD EPYC).", "BoltzTraP2, band interpolation and Boltzmann transport for one spin (8 atoms, 5 bands, 288 irreducible k-points): 4 s on 16 vCPUs (Intel Xeon).", "r²SCAN single point, 2 runs (spin-polarised): 37 s (8 atoms, 288 k-points) and 53 s (16 atoms, 144 k-points) on 4 vCPUs (Intel Xeon).", "r²SCAN single point, 4 runs (16 atoms, 144 k-points, spin-polarised): 31 to 39 s each on 16 vCPUs (AMD EPYC), summing to 2.3 min.", "Together these used 53 vCPU-minutes."]}}